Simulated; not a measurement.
{"formula": "U3Fe4Ge4", "space_group": "Immm", "property": "electric field gradients and quadrupole couplings", "method": {"name": "r²SCAN", "program": "dft", "known_error": "In our tests on 74 crystals, none a known magnet or with a U, 83 quadrupole couplings lay typically 10% from the measured ones, but small ones can be far off, and in four salts with nearly degenerate d orbitals Fe's Mössbauer splittings were mostly 1.6 to 3 times too large."}, "notes": ["The gradients are for atoms at rest. Vzz is the tensor's principal value of largest size. A coupling is the size of eQVzz/h, for the isotope's tabulated quadrupole moment Q (Stone, IAEA, INDC(NDS)-0833, 2021). A site's number counts its element's sites in the structure's order.", "Spin–orbit coupling is left out, which can move the gradients at and beside U. In our tests it moved some heavy elements' by next to nothing, and Bi's in Bi₂Se₃ by over half.", "The gradients are those of the magnetic state, whose order, uneven filling of the orbitals or slight distortion can give a site a gradient or an asymmetry that the structure's symmetry forbids. Where it makes a site's atoms differ, the largest is given. An NQR line leaves out the hyperfine field of that order, which would split it.", "The remaining notes are on the crystal's structure and ground state.", "r²SCAN puts the magnetic metals Cr, Fe and Co too low in energy beside many of their compounds, so one that has been made can seem unstable, most of all where that element is among its competing phases.", "A partly filled 5f shell has several states in r²SCAN, and a calculation can end in one that is up to 0.1 eV per atom above the lowest, with another gap and another ranking of the magnetic orders. In our tests, r²SCAN's volumes for metals with moments on uranium ran from 4% too small to 7% too large.", "DFT can miss strong correlation in the 5f bands of uranium, so the real states at the Fermi level may be quite different.", "r²SCAN can give a metal moments that are too large, or that the real one lacks, and can choose the wrong order."], "caution": "Some of these results are doubtful; see the notes after them.", "values": {"sites": {"U1": {"Vzz_1e21_V_per_m2": null}, "U2": {"Vzz_1e21_V_per_m2": null}, "Fe": {"Vzz_1e21_V_per_m2": -4.15, "asymmetry": 0.35}, "Ge1": {"Vzz_1e21_V_per_m2": 8.51, "asymmetry": 0.38, "Vzz_axis": "along b (towards a neighbouring Ge)", "isotope": "73Ge", "quadrupole_coupling_size_MHz": 40.4, "highest_NQR_line_MHz": 6.65}, "Ge2": {"Vzz_1e21_V_per_m2": 6.3, "asymmetry": 0.11, "Vzz_axis": "along b", "isotope": "73Ge", "quadrupole_coupling_size_MHz": 29.9, "highest_NQR_line_MHz": 4.97}}}, "structure": {"cell": {"a": 4.266, "b": 6.52, "c": 13.974}, "sites": [["U", "2a", 0, 0, 0], ["U", "4j", 0.5, 0, 0.3643], ["Fe", "8l", 0, 0.3129, 0.3294], ["Ge", "4h", 0, 0.192, 0.5], ["Ge", "4i", 0, 0, 0.2146]], "relaxed_in": "r²SCAN", "starting_structure": "a calculated one from the Materials Project"}, "ground_state": {"method": "r²SCAN", "program": "dft", "energy_above_hull_meV_per_atom": 8, "magnetic_order": "ferrimagnetic"}, "notes_on_the_results": {"notes": ["In 10²¹ V/m², Vzz comes out as +9.04 (asymmetry 0.27) at U1 and +11.2 (asymmetry 0.24) at U2. That isn't given as a value, since the f shell may be partly filled, and this calculation can't be relied on for which of its orbitals are filled.", "By Löwdin's projections, Ge1's p orbital along the axis of Vzz holds 0.88 electrons, and the two across it 1.05 each on average; Ge2's p orbital along the axis of Vzz holds 1.03 electrons, and the two across it 1.09 each on average. These counts move charge from anions to cations, so they compare only between sites with like neighbours, and to about 0.03 electron. In our tests an imbalance of under 0.2 electron followed the gradient poorly.", "At Fe, a coarser mesh of k-points may change the gradient by up to a quarter, or by 0.04 × 10²¹ V/m² where it is small.", "The remaining notes are on the crystal's structure and ground state.", "The ground state's moments on uranium are the spins alone, without the orbital moments that spin–orbit coupling brings. The real moments on uranium, and their order, may be quite different, and in many such metals they vanish."]}, "run_times": {"this_property": ["r²SCAN single point with electric field gradients, 2 runs (11 atoms, spin-polarised): 71 s (480 k-points) and 1.7 min (1,024 k-points) on 16 vCPUs (AMD EPYC).", "r²SCAN single point (11 atoms, 480 k-points, spin-polarised): 1.7 min on 16 vCPUs (AMD EPYC).", "Together these used 74 vCPU-minutes."]}}